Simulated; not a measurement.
{"formula": "CrW2Se2S4", "space_group": "R3m", "property": "band gap and magnetic moments under pressure", "method": {"name": "r²SCAN+rVV10, from cells of slightly less and more volume with the shape and atoms relaxed, at 0 K", "program": "dft", "known_error": "In our tests of r²SCAN on nine mostly stiff crystals without moments, the gap's dE/d ln V was on average 1.0 eV from the measured one and its dE/dP 7 meV per GPa, though a soft crystal's error per GPa can be many times that, and those tests say nothing of a magnet's slopes."}, "notes": ["Its molecules, chains or layers are only weakly bound to one another, so the modulus, and any slope per GPa, is rough.", "The slopes leave out spin–orbit coupling, which can change them.", "The remaining notes are on the crystal's structure and ground state.", "r²SCAN+rVV10 can choose the wrong magnetic order, or give one to a crystal that really has none."], "caution": "Some of these results are doubtful; see the notes after them.", "values": {"gap_slope_with_pressure_meV_per_GPa": -32.5, "gap_slope_with_log_volume_eV": 1.21, "least_direct_gap_slope_with_log_volume_eV": -0.73, "log_moment_slope_with_log_volume": 0.64, "hydrostatic_bulk_modulus_GPa": 37.3}, "structure": {"cell": {"a": 3.199, "c": 56.987}, "sites": [["Cr", "3a", 0, 0, 0], ["W", "3a", 0, 0, 0.2213], ["W", "3a", 0, 0, 0.4454], ["Se", "3a", 0, 0, 0.3053], ["Se", "3a", 0, 0, 0.3614], ["S", "3a", 0, 0, 0.0848], ["S", "3a", 0, 0, 0.1393], ["S", "3a", 0, 0, 0.5273], ["S", "3a", 0, 0, 0.5818]], "relaxed_in": "r²SCAN+rVV10", "starting_structure": "a calculated one from the Alexandria database"}, "ground_state": {"method": "r²SCAN+rVV10", "program": "dft", "energy_above_hull_meV_per_atom": 59, "band_gap_eV": 0.15, "band_gap_with_spin_orbit_eV": 0.14, "magnetic_order": "antiferromagnetic"}, "notes_on_the_results": {"notes": ["With 1% less and more volume (steps of 0.01 in ln V), and the shape and atoms relaxed, in the same magnetic order, the pressure changes by +0.39 and −0.35 GPa, which is a bulk modulus of 37.3 GPa. Each 1% of volume changes a by 0.11% and c by 0.78%.", "The r²SCAN+rVV10 gap changes by −13 meV when squeezed and by +12 meV when stretched, so dE/d ln V is 1.21 eV and dE/dP is −32.5 meV per GPa.", "The least direct gap changes by +7 meV when squeezed and by −7 meV when stretched, so its dE/d ln V is −0.73 eV and its dE/dP is 19.6 meV per GPa.", "The integral of the spin density's size, which is 0.30 μB per atom, changes by −0.66% when squeezed and by +0.63% when stretched, so d ln m/d ln V is 0.64.", "A slope of under 1 eV in the volume is within the method's error, so even its sign is unsure.", "The remaining notes are on the crystal's structure and ground state.", "The crystal's relaxation began in space group P3m1 with 9 atoms in the primitive cell, and didn't keep that symmetry.", "Calculated moments can open a gap as narrow as this crystal's in one that is really a metal, as r²SCAN's do in TaSe₂, though a real gap may also be wider."]}, "run_times": {"this_property": ["r²SCAN+rVV10 relaxation in a fixed cell, 7 runs (36 atoms, 60 k-points, spin-polarised): from 78 s (1 step) to 5.8 min (4 steps) on 16 vCPUs (AMD EPYC), summing to 23 min.", "r²SCAN+rVV10 single point with band energies, 3 runs (36 atoms, 60 k-points, bands at 67 k-points, spin-polarised): 2.7 to 3.4 min each on 16 vCPUs (AMD EPYC), summing to 9.0 min.", "Together these used 8.7 vCPU-hours."]}}